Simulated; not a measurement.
{"series": "Wet etching by HF, with 2 further water molecules: Si(OH)₃ bound to another Si through O", "what_changes": "the group that leaves", "about": "These values are gathered from the members' own records, and the series may have further members that aren't given here. A pair of members is compared in the methods that have both. The methods disagree on it if two put it in opposite orders, each by more than any stated margin, and it's otherwise too close to tell if one is within that margin. Signs are counted likewise. A percentage is null where the mean size is within the margin. Agreement between methods doesn't show that they're right.", "quantities": [{"quantity": "the free-energy barrier at 25 °C, in kJ/mol, as the largest rise from the separate reactants, their complex or an intermediate", "methods_and_checks": ["Each cluster is a free molecule, whose name gives the bond that breaks after a dash, or as atoms 1 and 2 of its SMILES, and one step's rate isn't a film's etch rate. The functionals' values are def2-TZVPD single points by PySCF 2.15.1, in SMD water unless another continuum is named, on B3LYP-D4's structures, which a learned potential proposed, and with B3LYP-D4's vibrations. Any CCSD(T) is Psi4 1.11's DLPNO, with MP2's correction to the basis limit and ωB97M-V's solvation. The separate reactants are the cluster alone, and the etchant with its waters, each at 1 mol/L but for water, which is pure. Every method's barrier is along the path whose top is the lowest found by ωB97M-V, though it may start from a minimum beside that path, and every method's highest free energy is on that same path, which needn't be the lowest by the other methods. These calculations missed their check against measurements. ωB97M-V's barriers are 13 kJ/mol (17%) off on average for molecules in water, and order 49 of 53 clearly different pairs rightly, but its differences are about as far off as the measured ones are large. Against films' etch rates it's 27 kJ/mol (30%) off for Si, Ge and their compounds, and 44 (54%) too low for metals' oxides. It orders only 24 of 35 clear pairs of films rightly, and wrongly makes nitride faster than silica in dilute HF, and Ge slower than Si in H₂O₂."], "members": [{"member": "Si(OH)₃–OSiH₃", "note": "Associative.", "ωB97M-V": 62.0, "PBE0-D3(BJ)": 63.3, "r²SCAN-D4": 52.0, "LC-ωPBE-D3(BJ)": 67.0, "CCSD(T)": 72.3, "ωB97M-V in C-PCM": 72.8}, {"member": "Si(OH)₃–OSi(OH)₃", "note": "Associative.", "ωB97M-V": 57.1, "PBE0-D3(BJ)": 57.2, "r²SCAN-D4": 48.1, "LC-ωPBE-D3(BJ)": 60.8, "CCSD(T)": 69.3, "ωB97M-V in C-PCM": 65.2}], "agreement": {"margin": 4.0, "all methods": {"on_each_member's_sign": {"agree": 2, "disagree": 0}, "on_each_pair's_order": {"agree": 0, "disagree": 0, "too_close_to_tell": 1}}, "PBE0-D3(BJ) against ωB97M-V": {"on_each_member's_sign": {"agree": 2, "disagree": 0}, "on_each_pair's_order": {"agree": 1, "disagree": 0}, "mean_difference": 0.7, "mean_absolute_difference_as_percent_of_the_mean_size": 1.2, "mean_absolute_difference_in_changes_between_members_as_percent_of_their_mean_size": 24.5}, "r²SCAN-D4 against ωB97M-V": {"on_each_member's_sign": {"agree": 2, "disagree": 0}, "on_each_pair's_order": {"agree": 0, "disagree": 0, "too_close_to_tell": 1}, "mean_difference": -9.5, "mean_absolute_difference_as_percent_of_the_mean_size": 16.0, "mean_absolute_difference_in_changes_between_members_as_percent_of_their_mean_size": 20.4}, "LC-ωPBE-D3(BJ) against ωB97M-V": {"on_each_member's_sign": {"agree": 2, "disagree": 0}, "on_each_pair's_order": {"agree": 1, "disagree": 0}, "mean_difference": 4.35, "mean_absolute_difference_as_percent_of_the_mean_size": 7.3, "mean_absolute_difference_in_changes_between_members_as_percent_of_their_mean_size": 26.5}, "CCSD(T) against ωB97M-V": {"on_each_member's_sign": {"agree": 2, "disagree": 0}, "on_each_pair's_order": {"agree": 0, "disagree": 0, "too_close_to_tell": 1}, "mean_difference": 11.2, "mean_absolute_difference_as_percent_of_the_mean_size": 18.9, "mean_absolute_difference_in_changes_between_members_as_percent_of_their_mean_size": 38.8}, "ωB97M-V in C-PCM against ωB97M-V": {"on_each_member's_sign": {"agree": 2, "disagree": 0}, "on_each_pair's_order": {"agree": 1, "disagree": 0}, "mean_difference": 9.45, "mean_absolute_difference_as_percent_of_the_mean_size": 15.9, "mean_absolute_difference_in_changes_between_members_as_percent_of_their_mean_size": 55.1}}}, {"quantity": "the path's highest free energy above the separate reactants at 25 °C, in kJ/mol", "methods_and_checks": ["Each cluster is a free molecule, whose name gives the bond that breaks after a dash, or as atoms 1 and 2 of its SMILES, and one step's rate isn't a film's etch rate. The functionals' values are def2-TZVPD single points by PySCF 2.15.1, in SMD water unless another continuum is named, on B3LYP-D4's structures, which a learned potential proposed, and with B3LYP-D4's vibrations. Any CCSD(T) is Psi4 1.11's DLPNO, with MP2's correction to the basis limit and ωB97M-V's solvation. The separate reactants are the cluster alone, and the etchant with its waters, each at 1 mol/L but for water, which is pure. Every method's barrier is along the path whose top is the lowest found by ωB97M-V, though it may start from a minimum beside that path, and every method's highest free energy is on that same path, which needn't be the lowest by the other methods. These calculations missed their check against measurements. ωB97M-V's barriers are 13 kJ/mol (17%) off on average for molecules in water, and order 49 of 53 clearly different pairs rightly, but its differences are about as far off as the measured ones are large. Against films' etch rates it's 27 kJ/mol (30%) off for Si, Ge and their compounds, and 44 (54%) too low for metals' oxides. It orders only 24 of 35 clear pairs of films rightly, and wrongly makes nitride faster than silica in dilute HF, and Ge slower than Si in H₂O₂."], "members": [{"member": "Si(OH)₃–OSiH₃", "ωB97M-V": 62.0, "PBE0-D3(BJ)": 63.3, "r²SCAN-D4": 52.0, "LC-ωPBE-D3(BJ)": 67.0, "CCSD(T)": 72.3, "ωB97M-V in C-PCM": 72.8}, {"member": "Si(OH)₃–OSi(OH)₃", "ωB97M-V": 57.1, "PBE0-D3(BJ)": 57.2, "r²SCAN-D4": 47.2, "LC-ωPBE-D3(BJ)": 60.8, "CCSD(T)": 69.3, "ωB97M-V in C-PCM": 65.2}], "agreement": {"margin": 4.0, "all methods": {"on_each_member's_sign": {"agree": 2, "disagree": 0}, "on_each_pair's_order": {"agree": 0, "disagree": 0, "too_close_to_tell": 1}}, "PBE0-D3(BJ) against ωB97M-V": {"on_each_member's_sign": {"agree": 2, "disagree": 0}, "on_each_pair's_order": {"agree": 1, "disagree": 0}, "mean_difference": 0.7, "mean_absolute_difference_as_percent_of_the_mean_size": 1.2, "mean_absolute_difference_in_changes_between_members_as_percent_of_their_mean_size": 24.5}, "r²SCAN-D4 against ωB97M-V": {"on_each_member's_sign": {"agree": 2, "disagree": 0}, "on_each_pair's_order": {"agree": 1, "disagree": 0}, "mean_difference": -9.95, "mean_absolute_difference_as_percent_of_the_mean_size": 16.7, "mean_absolute_difference_in_changes_between_members_as_percent_of_their_mean_size": 2.0}, "LC-ωPBE-D3(BJ) against ωB97M-V": {"on_each_member's_sign": {"agree": 2, "disagree": 0}, "on_each_pair's_order": {"agree": 1, "disagree": 0}, "mean_difference": 4.35, "mean_absolute_difference_as_percent_of_the_mean_size": 7.3, "mean_absolute_difference_in_changes_between_members_as_percent_of_their_mean_size": 26.5}, "CCSD(T) against ωB97M-V": {"on_each_member's_sign": {"agree": 2, "disagree": 0}, "on_each_pair's_order": {"agree": 0, "disagree": 0, "too_close_to_tell": 1}, "mean_difference": 11.2, "mean_absolute_difference_as_percent_of_the_mean_size": 18.9, "mean_absolute_difference_in_changes_between_members_as_percent_of_their_mean_size": 38.8}, "ωB97M-V in C-PCM against ωB97M-V": {"on_each_member's_sign": {"agree": 2, "disagree": 0}, "on_each_pair's_order": {"agree": 1, "disagree": 0}, "mean_difference": 9.45, "mean_absolute_difference_as_percent_of_the_mean_size": 15.9, "mean_absolute_difference_in_changes_between_members_as_percent_of_their_mean_size": 55.1}}}, {"quantity": "the free energy of the whole reaction with the neutral reagent, between separate molecules with no explicit water at 25 °C, in kJ/mol", "methods_and_checks": ["Each cluster is a free molecule, whose name gives the bond that breaks after a dash, or as atoms 1 and 2 of its SMILES, and one step's rate isn't a film's etch rate. The functionals' values are def2-TZVPD single points by PySCF 2.15.1, in SMD water unless another continuum is named, on B3LYP-D4's structures, which a learned potential proposed, and with B3LYP-D4's vibrations. Any CCSD(T) is Psi4 1.11's DLPNO, with MP2's correction to the basis limit and ωB97M-V's solvation. The separate reactants are the cluster alone, and the etchant with its waters, each at 1 mol/L but for water, which is pure.", "Against eight measured equilibria, ωB97M-V's net reactions are 28 kJ/mol (109%) too favourable for the four in which HF replaces a borate's OH, and 6 (47%) off on average for the rest.", "Against the NBS tables (Wagman et al., J. Phys. Chem. Ref. Data 11, Suppl. 2, 1982), ωB97M-V in SMD hydrates a lone HF 14 kJ/mol (43%) too weakly, and a water 4 kJ/mol (16%) too strongly, which by itself makes the side with HF too high."], "members": [{"member": "Si(OH)₃–OSiH₃", "ωB97M-V": -29.5, "PBE0-D3(BJ)": -27.8, "r²SCAN-D4": -32.4, "LC-ωPBE-D3(BJ)": -26.5, "CCSD(T)": -28.0, "ωB97M-V in C-PCM": -26.4}, {"member": "Si(OH)₃–OSi(OH)₃", "ωB97M-V": -34.1, "PBE0-D3(BJ)": -32.7, "r²SCAN-D4": -37.0, "LC-ωPBE-D3(BJ)": -31.2, "CCSD(T)": -33.4, "ωB97M-V in C-PCM": -30.8}], "agreement": {"margin": 4.0, "all methods": {"on_each_member's_sign": {"agree": 2, "disagree": 0}, "on_each_pair's_order": {"agree": 1, "disagree": 0}}, "PBE0-D3(BJ) against ωB97M-V": {"on_each_member's_sign": {"agree": 2, "disagree": 0}, "on_each_pair's_order": {"agree": 1, "disagree": 0}, "mean_difference": 1.55, "mean_absolute_difference_as_percent_of_the_mean_size": 4.9, "mean_absolute_difference_in_changes_between_members_as_percent_of_their_mean_size": 6.5}, "r²SCAN-D4 against ωB97M-V": {"on_each_member's_sign": {"agree": 2, "disagree": 0}, "on_each_pair's_order": {"agree": 1, "disagree": 0}, "mean_difference": -2.9, "mean_absolute_difference_as_percent_of_the_mean_size": 9.1, "mean_absolute_difference_in_changes_between_members_as_percent_of_their_mean_size": 0.0}, "LC-ωPBE-D3(BJ) against ωB97M-V": {"on_each_member's_sign": {"agree": 2, "disagree": 0}, "on_each_pair's_order": {"agree": 1, "disagree": 0}, "mean_difference": 2.95, "mean_absolute_difference_as_percent_of_the_mean_size": 9.3, "mean_absolute_difference_in_changes_between_members_as_percent_of_their_mean_size": 2.2}, "CCSD(T) against ωB97M-V": {"on_each_member's_sign": {"agree": 2, "disagree": 0}, "on_each_pair's_order": {"agree": 1, "disagree": 0}, "mean_difference": 1.1, "mean_absolute_difference_as_percent_of_the_mean_size": 3.5, "mean_absolute_difference_in_changes_between_members_as_percent_of_their_mean_size": 17.4}, "ωB97M-V in C-PCM against ωB97M-V": {"on_each_member's_sign": {"agree": 2, "disagree": 0}, "on_each_pair's_order": {"agree": 1, "disagree": 0}, "mean_difference": 3.2, "mean_absolute_difference_as_percent_of_the_mean_size": 10.1, "mean_absolute_difference_in_changes_between_members_as_percent_of_their_mean_size": 4.3}}}]}